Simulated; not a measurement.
{"formula": "Ag3Sn4Te8", "space_group": "C2/m", "property": "Mössbauer parameters", "of": {"nucleus": "119Sn"}, "method": {"name": "r²SCAN+rVV10", "program": "dft", "known_error": "In our tests its isomer shifts missed 27 measured ones by 0.12 mm/s on average, and its splittings were typically a quarter off, and too large for tin(II)."}, "notes": ["The parameters are for atoms at rest. Velocities are for the γ ray of 23.87 keV. The splitting has the sign of eQVzz, for the excited level's tabulated quadrupole moment Q of −132 mb (Stone, IAEA, INDC(NDS)-0833, 2021). A site's number counts its element's sites in the structure's order.", "The isomer shift is against CaSnO₃ or SnO₂, from the density at the nucleus by a straight line that is fitted to the measured shifts of 27 sites. How well it ranks similar crystals hasn't been tested.", "Spin–orbit coupling is left out, which can move the gradients at and beside Sn and Te. In our tests it moved some heavy elements' by next to nothing, and Bi's in Bi₂Se₃ by over half.", "Where the asymmetry is near 1, the signs and Vzz's axis say little."], "structure": {"cell": {"a": 11.947, "b": 12.023, "c": 8.444, "beta": 134.71}, "sites": [["Ag", "2a", 0, 0, 0], ["Ag", "4e", 0.25, 0.25, 0], ["Sn", "2b", 0, 0.5, 0], ["Sn", "2d", 0, 0.5, 0.5], ["Sn", "4f", 0.25, 0.25, 0.5], ["Te", "4g", 0, 0.2461, 0], ["Te", "4h", 0, 0.2488, 0.5], ["Te", "4i", 0.2401, 0, 0.4906], ["Te", "4i", 0.2492, 0, 0.0062]], "relaxed_in": "r²SCAN+rVV10", "starting_structure": "a calculated one from the Alexandria database"}, "values": {"sites": {"Sn1": {"isomer_shift_mm_per_s": 2.72, "quadrupole_splitting_mm_per_s": 0.21, "Vzz_1e21_V_per_m2": -2.47, "asymmetry": 0.35, "Vzz_axis": "at 16° to its shortest bond (to Te)"}, "Sn2": {"isomer_shift_mm_per_s": 2.17, "quadrupole_splitting_mm_per_s": 0.47, "Vzz_1e21_V_per_m2": -5.25, "asymmetry": 0.73, "Vzz_axis": "towards a neighbouring Te"}, "Sn3": {"isomer_shift_mm_per_s": 2.83, "quadrupole_splitting_mm_per_s": -0.18, "Vzz_1e21_V_per_m2": 1.91, "asymmetry": 0.84, "Vzz_axis": "at 75° to its shortest bond (to Te)"}}, "mean_isomer_shift_mm_per_s": 2.64}, "ground_state": {"method": "r²SCAN+rVV10", "program": "dft", "energy_above_hull_meV_per_atom": 44, "magnetic_order": "none"}, "notes_on_the_results": {"notes": ["At Sn1, a coarser mesh of k-points changes the quadrupole splitting by 0.02 mm/s.", "At Sn3, a coarser mesh of k-points changes the quadrupole splitting by 0.01 mm/s.", "By Löwdin's projections, Sn1's valence shell holds 1.68 s and 2.12 p electrons, of which the p orbital along the axis of Vzz holds 0.72 electrons, and the two across it 0.70 each on average; Sn2's valence shell holds 1.54 s and 2.21 p electrons, of which the p orbital along the axis of Vzz holds 0.76 electrons, and the two across it 0.72 each on average; Sn3's valence shell holds 1.68 s and 2.15 p electrons, of which the p orbital along the axis of Vzz holds 0.71 electrons, and the two across it 0.72 each on average. These counts move charge from anions to cations, so they compare only between sites with like neighbours, and to about 0.03 electron. In our tests an imbalance of under 0.2 electron followed the gradient poorly. In a few test crystals an s electron was worth about +3.6 mm/s of shift, and a p electron −0.4."]}, "run_times": {"this_property": ["r²SCAN+rVV10 single point with electric field gradients, 2 runs (15 atoms): 43 s (192 k-points) and 61 s (432 k-points) on 16 vCPUs (Intel Xeon).", "r²SCAN+rVV10 single point (15 atoms, 192 k-points): 45 s on 16 vCPUs (Intel Xeon).", "Together these used 40 vCPU-minutes."]}}